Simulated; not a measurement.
{"formula": "CsAgLaCl5", "space_group": "C2/c", "property": "effective masses", "method": {"name": "r²SCAN+rVV10 without spin–orbit coupling or phonons, as the bare bands' conductivity masses, averaged over each edge's carriers at 300 K", "program": "The DFT code and BoltzTraP2 26.3.1"}, "notes": ["A carrier's mass is the harmonic mean over directions.", "The distance to the next band is the least at one k-point, among the states within 0.1 eV of the edge.", "A density-of-states mass gives the effective density of states at 300 K, and can lie under the conductivity mass where a band isn't parabolic.", "The remaining notes are on the crystal's structure and ground state.", "r²SCAN+rVV10 puts Cu's and Ag's filled d levels too high, so such a compound's gap is typically 1 to 2 eV too narrow, and can close."], "caution": "Some of these results are doubtful; see the notes after them.", "structure": {"cell": {"a": 8.737, "b": 12.562, "c": 10.223, "beta": 106.76}, "sites": [["Cs", "4e", 0, 0.3569, 0.25], ["Ag", "4e", 0, 0.6727, 0.25], ["La", "4a", 0, 0, 0], ["Cl", "4e", 0, 0.0872, 0.25], ["Cl", "8f", 0.1086, 0.1999, 0.5988], ["Cl", "8f", 0.1845, 0.4314, 0.9541]], "relaxed_in": "r²SCAN+rVV10", "starting_structure": "a calculated one from the Alexandria database"}, "values": {"electron_mass_mₑ": 16, "electron_masses_by_direction_mₑ": {"at 9° from [101]": 11, "at 19° from [10−1]": 18, "along b": 22}, "electron_density_of_states_mass_mₑ": 5.1, "effective_density_of_conduction_states_at_300_K_per_cm3": 2.9e+20, "conduction_bottom_at": "Γ", "distance_to_the_next_conduction_band_eV": 0.0, "hole_mass_mₑ": 4.6, "hole_masses_by_direction_mₑ": {"at 4° from the normal to the bc plane": 2.8, "along b": 6.3, "at 4° from c": 6.9}, "hole_density_of_states_mass_mₑ": 3.5, "effective_density_of_valence_states_at_300_K_per_cm3": 1.6e+20, "valence_top_at": "Γ", "distance_to_the_next_valence_band_eV": 0.04}, "ground_state": {"method": "r²SCAN+rVV10", "program": "dft", "energy_above_hull_meV_per_atom": 94, "magnetic_order": "none"}, "notes_on_the_results": {"notes": ["A check of the slopes at some points suggests that the interpolation makes the electrons about 8% too heavy."], "on_the_method": {"known_error": "We have no test on bands as narrow as its electrons' and holes', whose masses depend strongly on the functional, and whose real carriers often hop as small polarons."}}, "run_times": {"this_property": ["r²SCAN+rVV10 single point with band energies, 5 runs (16 atoms, 18 k-points): from 22 s (bands at 33 k-points) to 51 s (bands at 320 k-points) on 16 vCPUs (Intel Xeon), summing to 3.2 min.", "BoltzTraP2, band interpolation and Boltzmann transport (16 atoms, 20 bands, 344 irreducible k-points): 5 s on 4 vCPUs (AMD EPYC).", "Together these used 52 vCPU-minutes."]}}